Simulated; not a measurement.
{"formula": "KFeAuI5", "space_group": "C2/c", "property": "altermagnetism and spin splitting", "method": {"name": "r²SCAN+U+rVV10 (U = 2.5 eV on Fe)", "program": "dft", "known_error": "Its classing of a given order agreed with a second analysis for all 137 antiferromagnets in our tests, so it is as sure as the calculated order and structure."}, "notes": ["The values leave out spin–orbit coupling.", "The remaining notes are on the crystal's structure and ground state.", "In our tests on five chlorides and bromides, the gap in r²SCAN with a U was up to 1.5 eV too narrow.", "r²SCAN+U+rVV10 can choose the wrong magnetic order, or give one to a crystal that really has none."], "values": {"is_altermagnet": false, "largest_spin_moment_within_a_sphere_μB": 3.79}, "structure": {"cell": {"a": 10.677, "b": 19.016, "c": 7.774, "beta": 125.81}, "sites": [["K", "4e", 0, 0.4142, 0.25], ["Fe", "4e", 0, 0.6609, 0.25], ["Au", "4a", 0, 0, 0], ["I", "4e", 0, 0.0913, 0.25], ["I", "8f", 0.1147, 0.2674, 0.5988], ["I", "8f", 0.2101, 0.4242, 0.0347]], "relaxed_in": "r²SCAN+U+rVV10 (U = 2.5 eV on Fe)", "starting_structure": "a calculated one from the Alexandria database"}, "ground_state": {"method": "r²SCAN+U+rVV10", "program": "dft", "energy_above_hull_meV_per_atom": 88, "magnetic_order": "antiferromagnetic"}, "notes_on_the_results": {"notes": ["In the calculated order, spins are opposed in all of the Fe–Fe pairs at 5.55 Å and in all at 7.25 Å. The real crystal's pattern can be another.", "It isn't an altermagnet, since an inversion takes one spin's atoms to the other's, which makes the two spins' bands the same at every k-point. None of the orders that were searched is one."]}}